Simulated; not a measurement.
{"formula": "YAgSeS", "space_group": "P2_1", "property": "lattice thermal conductivity", "of": {"temperature_K": 300}, "method": {"name": "the phonons' Boltzmann equation with three-phonon, four-phonon and isotope scattering, and wave-like tunnelling between branches, on forces from r²SCAN", "program": "The DFT code, phono3py 4.13 and FourPhonon 1.3, with our own scripts for the force constants", "known_error": "In our test of r²SCAN near 300 K on 7 crystals with such strongly damped phonons, it was typically a factor of 1.4 from the measured value, and mostly too low."}, "notes": ["Se and S are ordered here on sites with like surroundings, over which a real sample may mix them at random. The conductivity is the ordered model's. Scattering by disorder is left out, so the disordered alloy's may be several times lower, above all where it mixes unlike masses.", "The conductivity is a mean over directions, for the perfect lattice as it is at 0 K, whether or not that survives to this temperature.", "The force constants were fitted to the forces in 178 randomly displaced supercells, with Born charges found by perturbation theory with r²SCAN.", "The strongest bonds set the cubic forces' share, which says little of a loosely held atom.", "The carriers' medians are weighted by the heat that each mode carries, and that of the free path needn't be the product of the other two. These medians follow whichever modes still carry the heat, so more scattering can raise them.", "Branches are counted from the lowest at each wavevector.", "The phonons' mesh has 1,215 wavevectors, and a listed mode's share of the heat is that of all its equivalent wavevectors together. The modes nearest Γ also stand for the longer waves that the mesh misses, so their shares, and those of the lowest frequencies, depend on the mesh. The four-phonon rates are sampled at random, so the lifetime and share of a mode that is scattered mostly that way can be far off.", "Tunnelling between branches is in the conductivity, and is left out of the shares of the heat and of the medians.", "Wavevectors q are in the reciprocal axes of the conventional cell.", "The remaining notes are on the crystal's structure and ground state.", "r²SCAN puts Cu's and Ag's filled d levels too high, so such a compound's gap is typically 0.6 to 1.1 eV too narrow, and can close."], "caution": "Some of these results are doubtful; see the notes after them.", "structure": {"cell": {"a": 4.185, "b": 6.666, "c": 6.667, "beta": 91.06}, "sites": [["Ag", "2a", 0.0009, 0, 0.2519], ["Y", "2a", 0.2267, 0.4922, 0.2648], ["Se", "2a", 0.2782, 0.1967, 0.9499], ["S", "2a", 0.261, 0.7945, 0.5489]], "relaxed_in": "r²SCAN", "starting_structure": "a calculated one from the Open Quantum Materials Database"}, "values": {"conductivity_W_per_m_K": 1.4, "conductivity_by_axis_W_per_m_K": {"a": 1.4, "b": 1.5, "c": 1.4}, "principal_conductivities_W_per_m_K": [1.3, 1.5, 1.5], "isotopically_pure_conductivity_W_per_m_K": 1.5, "conductivity_in_100_nm_grains_W_per_m_K": 1.1, "conductivity_by_axis_within_one_100_nm_grain_W_per_m_K": {"a": 0.99, "b": 1.2, "c": 1.1}, "frequency_below_which_heat_is_carried_in_100_nm_grains_cm-1": {"50%": 49, "90%": 148}, "percent_of_heat_by_the_lowest_three_branches_in_100_nm_grains": 49, "lattice_thermal_diffusivity_mm2_per_s": 0.85, "isochoric_heat_capacity_MJ_per_m3_K": 1.7, "heat_carriers": {"median_free_path_nm": 17, "median_speed_km_per_s": 1.9, "median_lifetime_ps": 8.6, "percent_of_heat_capacity_that_carries_half_the_heat": 0.71}, "frequency_below_which_heat_is_carried_cm-1": {"50%": 34, "90%": 130}, "percent_of_heat_by_frequency_cm-1": {"0 to 20": 25, "20 to 40": 30, "40 to 60": 14, "60 to 80": 6, "80 to 100": 5, "100 to 120": 7, "120 to 140": 3, "140 to 160": 2, "160 to 180": 2, "over 180": 5}, "percent_of_heat_by_branch": {"1": 25, "2": 21, "3": 16, "4": 8, "5": 2, "6": 2, "7 to 24": 27}, "modes_that_carry_the_most_heat": [{"branch": 1, "at": "q = (1/15, 0, 0)", "equivalent_wavevectors": 2, "frequency_cm-1": 12, "speed_km_per_s": 2.2, "lifetime_ps": 130, "percent_of_heat": 3.3}, {"branch": 2, "at": "q = (1/15, 0, 0)", "equivalent_wavevectors": 2, "frequency_cm-1": 13, "speed_km_per_s": 2.2, "lifetime_ps": 120, "percent_of_heat": 3.2}, {"branch": 1, "at": "q = (0, 1/9, 0)", "equivalent_wavevectors": 2, "frequency_cm-1": 13, "speed_km_per_s": 2.3, "lifetime_ps": 110, "percent_of_heat": 3.1}, {"branch": 3, "at": "q = (1/15, 0, 0)", "equivalent_wavevectors": 2, "frequency_cm-1": 21, "speed_km_per_s": 3.8, "lifetime_ps": 40, "percent_of_heat": 2.9}, {"branch": 1, "at": "q = (0, 0, 1/9)", "equivalent_wavevectors": 2, "frequency_cm-1": 13, "speed_km_per_s": 2.2, "lifetime_ps": 110, "percent_of_heat": 2.9}, {"branch": 2, "at": "q = (0, 1/9, 1/9)", "equivalent_wavevectors": 4, "frequency_cm-1": 18, "speed_km_per_s": 2.1, "lifetime_ps": 53, "percent_of_heat": 2.2}, {"branch": 1, "at": "q = (1/15, 1/9, 0)", "equivalent_wavevectors": 4, "frequency_cm-1": 16, "speed_km_per_s": 2.0, "lifetime_ps": 56, "percent_of_heat": 2.0}, {"branch": 3, "at": "q = (0, 1/9, 0)", "equivalent_wavevectors": 2, "frequency_cm-1": 23, "speed_km_per_s": 3.9, "lifetime_ps": 23, "percent_of_heat": 1.9}], "heat_capacity_weighted_anharmonic_linewidth_percent_of_frequency": 4.0, "cubic_forces_at_classical_thermal_displacements_percent_of_harmonic": 22, "four_phonon_percent_of_heat_carrying_phonons_scattering": 16, "tunnelling_percent_of_conductivity": 12}, "ground_state": {"method": "r²SCAN", "program": "dft", "energy_above_hull_meV_per_atom": 20, "magnetic_order": "none"}, "notes_on_the_results": {"notes": ["The direction of the lowest principal value lies 40° from the normal to b and c.", "The conductivity would be 19% higher without four-phonon scattering, and unchanged in the relaxation-time approximation.", "Our own correction for the longest sound waves, which phono3py's mesh samples poorly, gives 13% of the conductivity.", "The grains' walls are taken to scatter every phonon. The conductivity in grains includes 0.18 W/(m K) of tunnelling, which was calculated again with the walls' scattering added to the modes' widths. The values by axis within one grain include tunnelling.", "Tunnelling isn't calculated again for the mean values without four-phonon scattering and with one isotope of each element, but is held at 0.18 W/(m K).", "By the fitted force constants, the lowest optical mode at Γ is 36 cm⁻¹, moving the atoms mostly along a, with 93% of its kinetic energy on Ag; and the lowest mode of the waves that double the cell, at q = (1/2, 0, 0), is 34 cm⁻¹, moving the atoms mostly along a, with 95% of its kinetic energy on Ag. Under 40 cm⁻¹ the fit can be off by tens of cm⁻¹, and can hide a weak instability. A mode can be low because its atoms are heavy, so these shares needn't show which atom is held most loosely.", "At 300 K its phonons are strongly damped. Heat then also shifts their frequencies, which is left out, and can change the value by a third or more.", "A separate calculation of its harmonic spectrum, by frozen waves, found no imaginary mode at its own wavevectors."]}, "run_times": {"this_property": ["Drawing of randomly displaced supercells: 1 s on 4 vCPUs (AMD EPYC).", "r²SCAN single point, 120 runs: from 7 s (40 atoms, 2×2×2 k-mesh) to 22 s (40 atoms, 3×3×3 k-mesh) on 16 vCPUs (AMD EPYC), summing to 23 min.", "r²SCAN single point, 62 runs: from 17 s (24 atoms, 12 k-points) to 30 s (24 atoms, 18 k-points) on 4 vCPUs (AMD EPYC), summing to 26 min.", "r²SCAN DFPT permittivity and Born charges with their ground state (8 atoms, 128 k-points, further k-points of its own for the field's response): 32 s on 16 vCPUs (AMD EPYC).", "phono3py and FourPhonon, phonon Boltzmann transport with three-phonon scattering and randomly sampled four-phonon processes, after a fit of force constants to given forces (8 atoms, 1,215 three-phonon q-points): 4.2 min on 16 vCPUs (AMD EPYC).", "Together these used 9.2 vCPU-hours."]}}